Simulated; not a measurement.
{"material": "amorphous SiO₂/largely crystalline HfO₂ with an oxide layer of Sn, at 10.9×10¹⁴ cations/cm²", "family": "thinner and thicker dipole layers between amorphous silica and largely crystalline hafnia", "design": {"dopant": "Sn", "codopant": null, "share": 50, "cations": 12}, "added_cations_1e14_per_cm2": {"Sn": 10.88}, "method": "Learned potentials made this structure. NEP89 quenched the two films, and PET-MAD relaxed them, and then, with every mass set to 25 u, melted the middle of the stack at 5000 K, held it at 3200 K for 4.5 ps, cooled it to 1400 K in 9 ps and then to 100 K, and relaxed it. r²SCAN at 500 eV (PAW, Γ point, dipole correction) then relaxed it for up to 12 steps, towards 0.12 eV/Å. Atoms tagged 0 stayed where the potentials put them, and those tagged 2 moved as one body. The undoped stacks' and crystalline oxides' values were calculated beforehand in the DFT code, with the same PAW files. A threshold shift is the vacuum step of a blank, which is the same stack with a layer of HfO₂, less this stack's. The blank's layer has as many cations as this one. What HSE06 adds to the blank is taken from a blank with eight. No cell was tested for whether bonds still join the silica to the hafnia.", "check_against_measurements": "At this dose the method failed its check. With La, Al and Y, mean shifts from the blank were 0.37 V off, where predicting no shift gives 0.29, though the three came out in the measured order. From the stack with no layer, which wasn't the check's zero, they were 0.20 V off. The measured values were interpolated or scaled from other doses, and the other elements and quantities are unchecked at this one. No measured shift was compared for Sn.", "limits": "There is no silicon channel, gate metal or fixed charge, and the layer was put at the interface by hand. The potentials have no explicit long-range electrostatics. PET-MAD's energies favour large dipoles more than r²SCAN's do, so it probably exaggerates differences between layers. The slab's free faces can set its gap. The melt's height is fixed by an assumed volume for each oxide, which the added thickness mostly repeats.", "note": "This is one small glass. Its step scatters from glass to glass by 0.6 to 1.2 V, depending on the layer, so only the mean of many is a prediction. A state's shares are as the DFT code divides it among the atoms, and another division would give other shares.", "zero_of_the_shifts": "The blank only adds HfO₂ to HfO₂, which should shift nothing, yet its vacuum step lies 0.41 ± 0.05 V from that of the stack with no layer, for an unknown cause. So the zero of these shifts is unsure by about that much, and those from the blank were mostly more negative than the measured ones.", "threshold_shift_of_all_cells_V": {"mean": 0.073, "standard_error": 0.07, "cells": 122, "mean_from_the_stack_with_no_layer": 0.473}, "r2SCAN": {"vacuum_step_hafnia_less_silica_eV": -1.155, "slab_gap_eV": 2.167, "highest_filled_state_shares": {"O": 0.95, "Si": 0.0, "Hf": 0.04, "Sn": 0.01}, "lowest_empty_state_shares": {"O": 0.59, "Si": 0.03, "Hf": 0.02, "Sn": 0.36}, "threshold_shift_V": 0.058, "largest_force_left_eV_per_angstrom": 0.496, "dopants": {"Sn": {"effective_coordination_number": 4.59, "oxygen_bond_angstrom": 2.01, "share_of_its_oxygens_on_Si": 0.42, "share_of_its_oxygens_on_Hf": 0.34}}, "Si_O_Si_bridges": 40, "oxygens_on_one_Si": 16, "O_O_bonds": 0}, "structure_from_the_learned_potentials": {"cell_angstrom": [10.5, 10.5, 31.0], "elements": "O O Si O Si Si Si O O O O Si O O O O O O O Si O Si O Si O Si Si O O Si O Si O O O O O Si O O Si O Si Si O O Si O O O O Si Si O O O Si O Si O O O O O O O O Si O Si Si O O O O O Hf O O Hf Hf Hf O O Hf O O O O O Hf O O Hf Hf Hf Hf O O O O O Hf O Hf O O O Hf O O O O O O O Hf Hf Hf Hf Hf O Hf Hf O O O O O O Hf O O Hf O O O Hf O O Hf O O O Sn O O Sn Sn O O O O O Sn O O O O Sn O Sn Sn Sn Sn O O O O O O O O O Sn Sn O O O Sn", "tags": "101011100100100101101010100100100100001110111010000001001110011101100010112121111111211222211212121111211221211222221111112121111111211112211111111111111111111111111111111111111111", "positions_angstrom": [[3.513, 1.488, 10.049], [4.858, 1.587, 7.571], [5.057, 6.933, 9.418], [4.294, 5.002, 6.65], [8.825, 5.159, 12.266], [4.966, 4.042, 13.426], [1.498, 1.418, 16.293], [9.667, 4.363, 6.054], [8.791, 8.791, 8.197], [4.955, 1.986, 18.991], [9.619, 6.216, 7.717], [8.195, 3.984, 6.675], [2.063, 6.656, 11.525], [8.882, 0.385, 5.103], [7.023, 5.058, 6.319], [8.165, 4.853, 10.786], [2.601, 3.229, 5.838], [9.742, 0.481, 12.223], [5.39, 0.076, 11.497], [2.325, 1.642, 5.939], [9.094, 8.81, 13.927], [7.65, 1.052, 5.949], [2.676, 0.238, 12.406], [9.894, 7.629, 8.454], [2.145, 2.813, 12.121], [5.708, 5.776, 6.907], [1.197, 8.036, 6.178], [8.037, 6.384, 13.016], [0.794, 8.129, 7.775], [0.125, 5.529, 6.624], [5.943, 8.11, 10.026], [8.999, 10.402, 8.203], [2.305, 1.253, 7.542], [8.178, 8.975, 11.514], [0.942, 1.291, 5.196], [7.701, 0.554, 7.501], [5.988, 5.991, 8.494], [3.509, 1.893, 8.449], [1.086, 1.066, 10.465], [4.377, 10.185, 14.755], [3.6, 6.501, 11.962], [0.524, 9.231, 5.325], [7.893, 7.677, 13.984], [2.426, 1.396, 11.304], [10.316, 5.774, 12.092], [8.339, 3.732, 8.272], [0.5, 7.059, 11.4], [3.242, 3.494, 8.458], [4.696, 9.592, 7.015], [5.389, 7.23, 6.245], [7.774, 2.646, 5.896], [4.857, 0.524, 6.314], [4.173, 8.086, 6.922], [7.029, 2.48, 10.056], [3.883, 7.493, 8.416], [3.593, 0.827, 5.33], [8.277, 3.494, 9.876], [2.279, 8.074, 17.348], [9.444, 9.379, 12.414], [1.544, 5.079, 7.284], [6.196, 0.616, 5.415], [9.592, 2.74, 10.515], [3.936, 5.3, 13.068], [10.301, 7.264, 9.968], [0.556, 6.672, 5.557], [9.175, 0.347, 9.713], [0.316, 8.533, 12.083], [10.387, 0.167, 5.683], [2.803, 8.039, 6.062], [2.924, 4.26, 7.053], [10.026, 1.206, 10.768], [10.269, 0.291, 7.293], [4.923, 2.75, 22.638], [8.421, 0.991, 23.058], [5.988, 4.497, 24.073], [7.7, 4.608, 19.585], [1.714, 6.243, 25.05], [4.911, 6.232, 22.663], [2.975, 4.496, 21.267], [1.417, 6.296, 21.376], [6.382, 6.269, 19.601], [6.665, 2.861, 19.429], [5.219, 4.552, 19.501], [8.386, 8.019, 23.096], [9.399, 0.994, 24.828], [7.765, 7.928, 19.436], [9.845, 9.733, 20.497], [5.987, 0.996, 24.081], [8.185, 2.744, 25.175], [3.043, 7.995, 25.012], [6.876, 6.249, 23.455], [4.432, 6.091, 10.652], [4.822, 7.091, 18.206], [1.714, 9.74, 25.054], [3.979, 8.008, 23.126], [6.877, 2.745, 23.456], [1.397, 2.784, 21.336], [8.183, 6.239, 25.171], [8.031, 2.476, 17.984], [7.458, 6.263, 21.487], [7.08, 1.501, 13.429], [0.436, 8.016, 21.942], [9.4, 4.495, 24.815], [2.862, 8.109, 21.299], [7.942, 0.463, 17.146], [3.039, 0.992, 25.001], [10.462, 2.736, 24.112], [7.078, 6.179, 17.625], [6.877, 9.746, 23.459], [8.398, 4.397, 23.03], [2.453, 6.267, 23.187], [8.182, 9.74, 25.181], [10.461, 6.242, 24.114], [10.461, 9.74, 24.123], [5.986, 7.996, 24.082], [0.674, 4.49, 25.888], [3.957, 4.49, 23.134], [3.959, 1.004, 23.158], [3.269, 1.02, 19.195], [9.044, 4.577, 21.072], [3.394, 8.153, 19.283], [1.694, 5.404, 14.593], [9.399, 7.995, 24.824], [8.97, 7.991, 21.127], [3.041, 4.496, 25.0], [5.309, 7.852, 20.46], [9.82, 2.754, 20.473], [2.439, 9.798, 23.19], [9.474, 9.733, 17.022], [9.94, 6.3, 20.497], [6.404, 9.401, 19.621], [4.915, 9.774, 22.641], [0.673, 0.995, 25.897], [8.935, 0.968, 21.063], [2.005, 9.808, 19.438], [8.909, 3.796, 13.1], [7.294, 2.504, 21.323], [1.713, 2.742, 25.048], [0.672, 7.989, 25.895], [3.006, 1.037, 21.214], [1.337, 9.751, 21.362], [0.507, 4.515, 21.871], [2.976, 4.847, 17.177], [2.433, 2.731, 23.172], [6.198, 8.85, 11.786], [6.579, 9.371, 17.331], [2.314, 6.328, 19.549], [3.252, 4.577, 19.127], [6.281, 1.766, 11.682], [4.067, 8.008, 12.467], [10.067, 4.798, 18.052], [7.378, 9.735, 21.451], [6.469, 8.37, 13.67], [0.55, 1.667, 17.574], [4.588, 1.414, 15.568], [1.847, 8.08, 14.706], [8.956, 1.711, 15.722], [0.447, 1.03, 21.829], [2.209, 2.851, 19.422], [3.01, 9.293, 13.688], [4.455, 7.086, 15.397], [0.614, 8.853, 16.332], [5.945, 7.57, 16.576], [7.821, 2.959, 14.564], [2.63, 6.478, 16.05], [6.273, 4.278, 14.292], [7.749, 7.234, 15.539], [3.974, 3.063, 14.438], [6.399, 1.662, 16.101], [1.386, 0.012, 15.512], [4.514, 9.89, 19.021], [1.176, 2.618, 15.262], [8.75, 4.334, 15.79], [7.597, 0.573, 19.279], [8.924, 6.013, 16.887], [2.05, 3.676, 13.867], [5.09, 3.268, 12.04], [0.024, 6.978, 16.319], [3.065, 1.446, 16.907], [9.72, 3.102, 17.133]]}, "structure_after_r2SCAN": {"cell_angstrom": [10.5, 10.5, 31.0], "elements": "O O Si O Si Si Si O O O O Si O O O O O O O Si O Si O Si O Si Si O O Si O Si O O O O O Si O O Si O Si Si O O Si O O O O Si Si O O O Si O Si O O O O O O O O Si O Si Si O O O O O Hf O O Hf Hf Hf O O Hf O O O O O Hf O O Hf Hf Hf Hf O O O O O Hf O Hf O O O Hf O O O O O O O Hf Hf Hf Hf Hf O Hf Hf O O O O O O Hf O O Hf O O O Hf O O Hf O O O Sn O O Sn Sn O O O O O Sn O O O O Sn O Sn Sn Sn Sn O O O O O O O O O Sn Sn O O O Sn", "tags": "101011100100100101101010100100100100001110111010000001001110011101100010112121111111211222211212121111211221211222221111112121111111211112211111111111111111111111111111111111111111", "positions_angstrom": [[3.492, 1.564, 10.064], [4.858, 1.587, 7.571], [5.092, 6.996, 9.378], [4.294, 5.002, 6.65], [8.655, 5.344, 12.198], [4.792, 4.447, 13.383], [1.366, 1.84, 16.008], [9.667, 4.363, 6.054], [8.791, 8.791, 8.197], [4.534, 2.551, 18.887], [9.619, 6.216, 7.717], [8.195, 3.984, 6.675], [1.964, 6.751, 11.388], [8.882, 0.385, 5.103], [7.023, 5.058, 6.319], [8.18, 5.041, 10.658], [2.601, 3.229, 5.838], [9.617, 0.64, 12.186], [5.504, 0.383, 11.357], [2.325, 1.642, 5.939], [8.948, 9.035, 13.794], [7.65, 1.052, 5.949], [2.859, 0.573, 12.573], [9.894, 7.629, 8.454], [2.089, 3.061, 11.991], [5.708, 5.776, 6.907], [1.197, 8.036, 6.178], [7.895, 6.619, 12.88], [0.794, 8.129, 7.775], [0.125, 5.529, 6.624], [5.97, 8.259, 9.815], [8.999, 10.402, 8.203], [2.305, 1.253, 7.542], [8.182, 9.091, 11.329], [0.942, 1.291, 5.196], [7.701, 0.554, 7.501], [5.988, 5.991, 8.494], [3.509, 1.893, 8.449], [1.092, 1.083, 10.587], [4.415, 10.453, 14.892], [3.494, 6.788, 11.852], [0.524, 9.231, 5.325], [7.715, 7.94, 13.807], [2.431, 1.562, 11.358], [10.209, 5.858, 12.153], [8.339, 3.732, 8.272], [0.399, 7.136, 11.403], [3.242, 3.494, 8.458], [4.696, 9.592, 7.015], [5.389, 7.23, 6.245], [7.774, 2.646, 5.896], [4.857, 0.524, 6.314], [4.173, 8.086, 6.922], [7.071, 2.622, 10.185], [3.883, 7.493, 8.416], [3.593, 0.827, 5.33], [8.306, 3.613, 9.88], [1.96, 8.528, 17.135], [9.39, 9.524, 12.292], [1.544, 5.079, 7.284], [6.196, 0.616, 5.415], [9.644, 2.881, 10.499], [3.729, 5.652, 13.03], [10.2, 7.257, 9.972], [0.556, 6.672, 5.557], [9.224, 0.46, 9.665], [0.231, 8.644, 12.0], [10.387, 0.167, 5.683], [2.803, 8.039, 6.062], [2.924, 4.26, 7.053], [10.023, 1.331, 10.747], [10.269, 0.291, 7.293], [4.448, 3.281, 22.386], [7.919, 1.537, 22.811], [5.495, 5.031, 23.821], [7.355, 5.114, 19.27], [1.22, 6.777, 24.798], [4.437, 6.765, 22.408], [2.53, 5.014, 21.024], [0.985, 6.838, 21.099], [5.997, 6.78, 19.347], [6.338, 3.341, 19.105], [4.851, 5.091, 19.238], [7.896, 8.544, 22.84], [8.906, 1.529, 24.576], [7.355, 8.465, 19.193], [9.401, 10.286, 20.248], [5.494, 1.531, 23.829], [7.692, 3.278, 24.923], [2.55, 8.529, 24.76], [6.383, 6.783, 23.203], [4.473, 6.293, 10.681], [4.536, 7.713, 17.918], [1.221, 10.275, 24.802], [3.496, 8.543, 22.888], [6.384, 3.28, 23.204], [0.948, 3.312, 21.096], [7.69, 6.773, 24.918], [8.058, 2.893, 17.934], [7.025, 6.764, 21.229], [6.349, 1.991, 13.718], [-0.005, 8.556, 21.683], [8.907, 5.029, 24.563], [2.422, 8.646, 21.038], [7.748, 0.962, 17.041], [2.546, 1.527, 24.749], [9.969, 3.271, 23.86], [6.735, 6.679, 17.396], [6.384, 10.281, 23.206], [7.908, 4.923, 22.785], [1.976, 6.804, 22.932], [7.689, 10.275, 24.929], [9.968, 6.776, 23.862], [9.968, 10.275, 23.871], [5.493, 8.531, 23.83], [0.181, 5.024, 25.636], [3.486, 5.024, 22.904], [3.474, 1.535, 22.911], [2.863, 1.566, 18.922], [8.611, 5.113, 20.845], [3.012, 8.691, 19.037], [1.43, 5.773, 14.415], [8.906, 8.529, 24.572], [8.543, 8.531, 20.888], [2.548, 5.031, 24.748], [4.883, 8.36, 20.207], [9.426, 3.29, 20.296], [1.966, 10.325, 22.942], [9.248, 10.203, 16.869], [9.506, 6.839, 20.232], [5.976, 9.919, 19.384], [4.439, 10.308, 22.377], [0.18, 1.529, 25.645], [8.509, 1.513, 20.854], [1.605, 10.32, 19.161], [8.427, 3.962, 12.987], [6.865, 3.076, 21.032], [1.219, 3.276, 24.796], [0.179, 8.523, 25.643], [2.52, 1.555, 20.95], [0.905, 10.296, 21.084], [0.066, 5.073, 21.638], [2.758, 5.352, 16.957], [1.962, 3.264, 22.929], [6.212, 9.119, 11.496], [6.32, 9.935, 17.079], [1.963, 6.841, 19.298], [2.884, 5.069, 18.929], [6.114, 2.136, 11.77], [3.909, 8.313, 12.259], [9.928, 5.28, 17.876], [6.929, 10.263, 21.206], [6.324, 8.653, 13.384], [0.45, 2.094, 17.321], [4.576, 1.815, 15.348], [1.584, 8.479, 14.504], [8.713, 2.154, 15.569], [-0.006, 1.549, 21.625], [1.777, 3.395, 19.175], [3.154, 9.443, 13.79], [4.082, 7.794, 15.124], [0.341, 9.308, 16.124], [5.67, 8.155, 16.321], [7.465, 3.439, 14.67], [2.286, 6.928, 15.846], [6.012, 4.804, 14.324], [7.466, 7.636, 15.362], [3.783, 3.437, 14.287], [6.161, 2.393, 16.287], [1.212, 0.404, 15.318], [4.116, 10.438, 18.767], [0.934, 3.023, 14.994], [8.543, 4.81, 15.69], [7.124, 1.129, 19.073], [8.648, 6.477, 16.839], [1.888, 4.083, 13.651], [5.07, 3.751, 11.965], [-0.292, 7.432, 16.111], [2.923, 1.914, 16.59], [9.641, 3.565, 16.954]]}, "run_times": ["melt and quench of 2 cells with the learned potential PET-MAD, 64 runs (180 atoms): 2,368 to 6,278 s each on 4 vCPUs (AMD EPYC, Intel Xeon).", "r²SCAN relaxation, 126 runs (180 atoms): 95 to 953 s each on 16 vCPUs (AMD EPYC, Intel Xeon).", "HSE06 single point, 4 runs (180 atoms): 495 to 912 s each on 16 vCPUs (AMD EPYC, Intel Xeon)."]}